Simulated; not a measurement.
{"formula": "Cd4Te3Se", "space_group": "P-43m", "property": "vacancy", "of": {"defect": "Se vacancy", "charge": 0}, "method": {"name": "r²SCAN+rVV10 supercell, relaxed in a fixed cell", "program": "dft", "known_error": "In 25 pure metals the vacancy's energy was 0.3 eV from the measured one on average and up to 1.1 eV off, and five vacancies other than O's in compounds with a gap were 0.2 to 1.1 eV too low; no alloy or metallic compound was checked, and of magnetic compounds only two oxides, whose O vacancies were 0.3 and 0.9 eV too high."}, "notes": ["It is in a supercell of 64 atoms that repeats every 12.8 Å.", "In the compound the chemical potential of Se is at most its element's, and wherever it is lower, the vacancy costs less by as much.", "Only the neutral defect was calculated, though in a crystal with a gap a charged one may cost less.", "The values leave out spin–orbit coupling.", "The remaining notes are on the crystal's structure and ground state.", "Without spin–orbit coupling, a narrow gap in r²SCAN+rVV10 of a compound of Sb, Te, Hg or Tl can be too wide as well as too narrow.", "With spin–orbit coupling a gap in r²SCAN+rVV10 is usually too narrow, so it needn't be nearer the real one than the gap without."], "values": {"formation_energy_with_its_atom_put_in_its_element_eV": 3.08, "the_same_with_no_atom_moved_eV": 3.9, "element_as": "trigonal Se (space group P3_121)", "change_of_net_moment_muB": 0.0}, "structure": {"cell": {"a": 6.414}, "sites": [["Cd", "4e", 0.2409, 0.2409, 0.2409], ["Te", "3c", 0, 0.5, 0.5], ["Se", "1a", 0, 0, 0]], "relaxed_in": "r²SCAN+rVV10", "starting_structure": "an ordered model of a disordered alloy, made by putting other elements into a structure from the Materials Project or the Crystallography Open Database and relaxing it with the learned potential PET-OMat"}, "ground_state": {"method": "r²SCAN+rVV10", "program": "dft", "energy_above_hull_meV_per_atom": 11, "magnetic_order": "none"}, "notes_on_the_results": {"notes": ["Relaxing moves the nearest atoms: 4 Cd by between 0.68 Å inwards and 0.86 Å outwards. The distances that shorten by 0.4 Å or more, to under 3.6 Å, are 3 Cd–Cd from 4.37 to 3.12 Å.", "The crystal's gap in r²SCAN+rVV10 is 1.02 eV, and the vacancy leaves no level deep in it, and no free electrons or holes. Its filled levels lie in the valence band or near it, so any electrons that it frees lie that low, which doesn't rule out a deep donor.", "A learned potential (PET-OMat) gave DFT its first guess. It also pushed the atoms around this vacancy to look for other minima, and the lowest that it reached in that way led DFT to the form that counts. Such a search can miss a still lower one. Also relaxed: the same site from its first guess, 0.25 eV higher (its largest move is Cd's 0.55 Å and its shortest new contact is Cd–Cd at 3.48 Å)."]}, "run_times": {"this_property": ["The learned potential PET-OMat, relaxations of a supercell with a vacancy (63 atoms, 1 defect position): 49 s on 16 vCPUs (AMD EPYC).", "r²SCAN+rVV10 relaxation in a fixed cell, 4 runs (4 k-points): from 33 s (63 atoms, 4 steps) to 49 s (63 atoms, 7 steps) on 16 vCPUs (AMD EPYC), summing to 2.7 min.", "r²SCAN+rVV10 single point, 7 runs (63 atoms): from 32 s (4 k-points, spin-polarised) to 99 s (3×3×3 k-mesh) on 16 vCPUs (AMD EPYC), summing to 5.9 min.", "r²SCAN+rVV10 single point, 3 runs: from 10 s (8 atoms, 32 k-points) to 66 s (63 atoms, 4 k-points) on 4 vCPUs (AMD EPYC), summing to 95 s.", "Together these used 2.6 vCPU-hours.", "Its runs, timed or not, include those on the perfect crystal, but not any shared ones behind its element's energy."]}}